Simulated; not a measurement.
{"series": "Reduction of Ru(IV) with 3 × fluoride, at a net charge of q, to Ru(III), with no proton", "what_changes": "the net charge q, by protons", "about": "These values are gathered from the members' own records, and the series may have further members that aren't given here. A pair of members is compared in the methods that have both. The methods disagree on it if two put it in opposite orders, each by more than any stated margin, and it's otherwise too close to tell if one is within that margin. Signs are counted likewise. A percentage is null where the mean size is within the margin. Agreement between methods doesn't show that they're right.", "quantities": [{"quantity": "standard potential against the hydrogen electrode, in V, with 12 outer waters", "methods_and_checks": ["Single points in def2-TZVPD and SMD water, with any CCSD(T) in a local approximation (DLPNO) and near its basis limit, on B3LYP-D4's structures and vibrations of the lowest forms that a learned potential proposed, at 25 °C. Any CCSD(T) has ωB97M-V's outer waters. All methods share their arrangements, which scatter by about 6 kJ/mol a solute, so small differences between members may be chance. Against 76 potentials that were measured, or follow from measured constants, ωB97M-V's values with 12 outer waters were 0.20 V off on average (34% of their mean size), with a mean error of +0.12. The other methods' average misses were: PBE0-D3(BJ) 0.19, r²SCAN-D4 0.31, CCSD(T) 0.08 (on 12). Between like-charged cases that differ only in the ion or the ligand, the 104 changes were off by 35% of their measured mean size, and 96% of the 83 of 0.2 V or more had the right sign. Within one oxidation state, the 46 changes were off by 14% of their measured mean size, and 100% of the 35 of 0.2 V or more had the right sign. The check of ωB97M-V, whose marks were 0.3 V, 50% and 85%, was passed."], "members": [{"member": "q = +1", "note": "[RuF₃(H₂O)₃]⁺ + e⁻ ⇌ [RuF₃(H₂O)₃].", "ωB97M-V": 1.41, "PBE0-D3(BJ)": 1.04, "r²SCAN-D4": 0.61}, {"member": "q = 0", "note": "[RuF₃(OH)(H₂O)₂] + e⁻ ⇌ [RuF₃(OH)(H₂O)₂]⁻.", "ωB97M-V": 0.88, "PBE0-D3(BJ)": 0.56, "r²SCAN-D4": 0.16}, {"member": "q = −1", "note": "[RuF₃(OH)₂(H₂O)]⁻ + e⁻ ⇌ [RuF₃(OH)₂(H₂O)]²⁻.", "ωB97M-V": 0.44, "PBE0-D3(BJ)": 0.17, "r²SCAN-D4": -0.2}], "agreement": {"margin": 0.05, "all methods": {"on_each_member's_sign": {"agree": 2, "disagree": 1}, "on_each_pair's_order": {"agree": 3, "disagree": 0}}, "PBE0-D3(BJ) against ωB97M-V": {"on_each_member's_sign": {"agree": 3, "disagree": 0}, "on_each_pair's_order": {"agree": 3, "disagree": 0}, "mean_difference": -0.32, "mean_absolute_difference_as_percent_of_the_mean_size": 35.2, "mean_absolute_difference_in_changes_between_members_as_percent_of_their_mean_size": 10.3}, "r²SCAN-D4 against ωB97M-V": {"on_each_member's_sign": {"agree": 2, "disagree": 1}, "on_each_pair's_order": {"agree": 3, "disagree": 0}, "mean_difference": -0.72, "mean_absolute_difference_as_percent_of_the_mean_size": 79.1, "mean_absolute_difference_in_changes_between_members_as_percent_of_their_mean_size": 16.5}}}, {"quantity": "standard potential against the hydrogen electrode, in V, with no outer waters", "methods_and_checks": ["Single points in def2-TZVPD and SMD water, with any CCSD(T) in a local approximation (DLPNO) and near its basis limit, on B3LYP-D4's structures and vibrations of the lowest forms that a learned potential proposed, at 25 °C. Each species' form was chosen by ωB97M-V, allowing for outer waters, and so needn't be its lowest without them, or in another method. Against 76 potentials that were measured, or follow from measured constants, ωB97M-V's values with no outer waters were 0.47 V off on average (83% of their mean size), with a mean error of +0.43. The other methods' average misses were: PBE0-D3(BJ) 0.36, r²SCAN-D4 0.27, LC-ωPBE-D3(BJ) 0.44, CCSD(T) 0.29 (on 12). Between like-charged cases that differ only in the ion or the ligand, the 104 changes were off by 29% of their measured mean size, and 99% of the 83 of 0.2 V or more had the right sign. Within one oxidation state, the 46 changes were off by 18% of their measured mean size, and 100% of the 35 of 0.2 V or more had the right sign. The check of ωB97M-V, whose marks were 0.3 V, 50% and 85%, was missed."], "members": [{"member": "q = +1", "note": "[RuF₃(H₂O)₃]⁺ + e⁻ ⇌ [RuF₃(H₂O)₃].", "ωB97M-V": 1.43, "PBE0-D3(BJ)": 0.95, "r²SCAN-D4": 0.54, "LC-ωPBE-D3(BJ)": 1.13}, {"member": "q = 0", "note": "[RuF₃(OH)(H₂O)₂] + e⁻ ⇌ [RuF₃(OH)(H₂O)₂]⁻.", "ωB97M-V": 0.65, "PBE0-D3(BJ)": 0.16, "r²SCAN-D4": -0.23, "LC-ωPBE-D3(BJ)": 0.36}, {"member": "q = −1", "note": "[RuF₃(OH)₂(H₂O)]⁻ + e⁻ ⇌ [RuF₃(OH)₂(H₂O)]²⁻.", "ωB97M-V": 0.02, "PBE0-D3(BJ)": -0.48, "r²SCAN-D4": -0.86, "LC-ωPBE-D3(BJ)": -0.27}], "agreement": {"margin": 0.05, "all methods": {"on_each_member's_sign": {"agree": 1, "disagree": 1, "too_close_to_tell": 1}, "on_each_pair's_order": {"agree": 3, "disagree": 0}}, "PBE0-D3(BJ) against ωB97M-V": {"on_each_member's_sign": {"agree": 2, "disagree": 0, "too_close_to_tell": 1}, "on_each_pair's_order": {"agree": 3, "disagree": 0}, "mean_difference": -0.49, "mean_absolute_difference_as_percent_of_the_mean_size": 70.0, "mean_absolute_difference_in_changes_between_members_as_percent_of_their_mean_size": 1.4}, "r²SCAN-D4 against ωB97M-V": {"on_each_member's_sign": {"agree": 1, "disagree": 1, "too_close_to_tell": 1}, "on_each_pair's_order": {"agree": 3, "disagree": 0}, "mean_difference": -0.883, "mean_absolute_difference_as_percent_of_the_mean_size": 126.2, "mean_absolute_difference_in_changes_between_members_as_percent_of_their_mean_size": 0.7}, "LC-ωPBE-D3(BJ) against ωB97M-V": {"on_each_member's_sign": {"agree": 2, "disagree": 0, "too_close_to_tell": 1}, "on_each_pair's_order": {"agree": 3, "disagree": 0}, "mean_difference": -0.293, "mean_absolute_difference_as_percent_of_the_mean_size": 41.9, "mean_absolute_difference_in_changes_between_members_as_percent_of_their_mean_size": 0.7}}}]}